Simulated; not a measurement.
{"formula": "V2MoO8", "space_group": "Cmm2", "property": "spontaneous polarisation and its reversal", "method": {"name": "r²SCAN+rVV10, with a search for a non-polar structure from which the Berry phase could be followed, at 0 K", "program": "The DFT code, with our own scripts for that search"}, "notes": ["The reference was relaxed with its symmetry held, and is given with its own axes, origin and order of sites.", "The remaining notes are on the crystal's structure and ground state.", "A real form can lie above another if it is made at high pressure or temperature. DFT can also misrank two forms, as r²SCAN puts rutile above anatase, and hcp Co above bcc.", "The gap in r²SCAN+rVV10 is typically 20 to 30% too narrow, by our tests."], "caution": "Some of these results are doubtful; see the notes after them.", "values": {"spontaneous_polarisation_μC_per_cm2": null, "switching_barrier_upper_bound_meV_per_atom": null, "polar_well_depth_upper_bound_meV_per_atom": null, "ideal_switching_field_upper_bound_MV_per_cm": null, "reference_energy_above_the_crystal_meV_per_atom": 116, "reference_structure": {"space_group": "Cmmm", "cell": {"a": 3.707, "b": 19.547, "c": 3.678}, "sites": [["V", "4i", 0, 0.1873, 0], ["Mo", "2a", 0, 0, 0], ["O", "2b", 0.5, 0, 0], ["O", "2d", 0, 0, 0.5], ["O", "4i", 0, 0.0977, 0], ["O", "4i", 0, 0.2922, 0], ["O", "4j", 0, 0.1898, 0.5]]}}, "structure": {"cell": {"a": 3.64, "b": 19.148, "c": 4.061}, "sites": [["V", "4e", 0, 0.1878, 0], ["Mo", "2a", 0, 0, 0.0236], ["O", "2a", 0, 0, 0.6059], ["O", "2b", 0, 0.5, 0.1215], ["O", "4e", 0, 0.0978, 0.0991], ["O", "4e", 0, 0.1869, 0.6099], ["O", "4e", 0, 0.291, 0.0839]], "relaxed_in": "r²SCAN+rVV10", "starting_structure": "a calculated one from the Materials Project"}, "ground_state": {"method": "r²SCAN+rVV10", "program": "dft", "energy_above_hull_meV_per_atom": 44, "magnetic_order": "none"}, "notes_on_the_results": {"notes": ["No polarisation or barrier is given. The reference is a non-polar structure halfway to the reversed crystal, but it has no gap, or one under 0.15 eV, in r²SCAN+rVV10 (whose gaps are usually too narrow). Routes that move the atoms far, as a large turn of a group does, or that shear the cell much, as sliding layers do, aren't tried.", "With no path to it, a reference this high says little of how firmly the crystal is polar, and no depth is given for the polar well.", "The remaining notes are on the crystal's structure and ground state.", "Another structure of this formula, one from the Materials Project in space group Cm, lies 17 meV per atom below the crystal."], "on_the_method": {"known_error": "In our tests on eight crystals a second program repeated the reference's energy within about 4 meV per atom, but those references all had sound paths to their crystals, and lay less than 200 meV per atom above them."}}, "run_times": {"this_property": ["r²SCAN+rVV10 relaxation (11 atoms, 80 k-points, 8 steps): 73 s on 4 vCPUs (AMD EPYC).", "r²SCAN+rVV10 relaxation (11 atoms, 280 k-points, 5 steps): 33 s on 16 vCPUs (AMD EPYC).", "r²SCAN+rVV10 single point (11 atoms, 720 k-points): 10 s on 16 vCPUs (AMD EPYC).", "Together these used 16 vCPU-minutes."]}}